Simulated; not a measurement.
{"material": "amorphous Ge₂₈As₂₂Se₃₆Te₁₄", "family": "selector and phase-change alloys", "design": {"base": "Se", "second": "As", "second_percent": 22, "third": "Ge", "third_percent": 28, "fourth": "Te", "fourth_percent": 14}, "nominal_atomic_percent": {"As": 22.0, "Ge": 28.0, "Se": 36.0, "Te": 14.0}, "method": "One cell of this glass, which learned potentials quenched from the melt and DFT then relaxed. One cell's values scatter about the glass's. The melts were cooled under a load, which was chosen to bring six trial glasses near their measured densities. So fast a quench leaves more disorder than a real glass has, and the composition may really crystallise or unmix. VASP then calculated the cells in r²SCAN+rVV10 at one k-point, without spin. A cell counts as relaxed if no force is over 0.15 eV/Å. A learned potential proposes how the ions follow a strain or a field, and directions in which it slides are pinned. That can leave one cell's modulus a fifth too high. The moduli are Voigt's averages, an upper bound. Neighbours are counted within 0.4 Å of the sum of their covalent radii but not across four-membered rings, and their means are over the atoms. The mean bond length averages each kind of bond's median. The formation energy is from the elements' crystals and molecules, whose runs had their own cutoff and k-meshes, with no correction. The electrons' responses are plain r²SCAN's. The spectrum is of independent electrons on a finer mesh, with the empty bands raised by HSE06's shift. Tauc's line is fitted where α is 100,000 to 400,000 per cm. The index is at 1550 nm, from that spectrum alone. The index leaves out the defects' absorption, below the Tauc gap or under 0.25 eV in r²SCAN. A nearly gapless cell's index can be a fifth from the others'.", "check_against_measurements": {"summary": "Against measurements on chalcogenide films and glasses, this method's mean error, and its root-mean-square error in a change, were: density 3% low and 4% (32 cases, and 1 with no value); Young's modulus 14% low and 20% (32 cases); index 7% high and 11% (18 cases); dielectric constant κ 4% high and 24% (8 cases, and 2 with no value); Tauc gap 22% low and 29% (27 cases). Over amorphous materials of all sorts, they were 1% high and 2% for 50 bond lengths, and 1% high and 13% for 53 coordination numbers. Between like materials the Tauc gap did no better than predicting no change. There were too few cases to judge dielectric constant κ. No formation energy or thermal conductivity was compared.", "properties": {"density": {"bar": "met", "least_change_taken_as_resolved": "10%"}, "Young's modulus": {"bar": "missed, with an error in a change of 20%, against a bar of 13% and 44% for predicting no change", "least_change_taken_as_resolved": "22%"}, "refractive index": {"bar": "missed, with an error in a change of 11%, against a bar of 3.5% and 22% for predicting no change", "least_change_taken_as_resolved": "13%"}, "mean bond length": {"bar": "missed, with an error in a change of 2.7% among films, against a bar of 2% and 22% for predicting no change", "least_change_taken_as_resolved": "4%"}, "mean coordination number": {"bar": "missed, with an error in a change of 13% (15% among films), against a bar of 10% and 69% for predicting no change", "least_change_taken_as_resolved": "17%"}}, "failed": {"Tauc gap, between like materials": "an error in a change of 29%, against a bar of 9% and 24% for predicting no change"}}, "atoms_in_the_cell": {"As": 22, "Ge": 28, "Se": 36, "Te": 14}, "density_g_per_cm3": 4.563, "youngs_modulus_gpa": 20.435, "mean_coordination": 2.78, "mean_bond_length_angstrom": 2.477, "formation_energy_ev_per_atom": -0.047, "bulk_modulus_gpa": 14.363, "shear_modulus_gpa": 8.091, "failures": [], "structure_from_the_learned_potential": {"cubic_cell_side_angstrom": 14.362, "positions_angstrom": {"As": [[9.804, 3.816, 0.546], [0.31, 10.025, 10.135], [12.141, 14.131, 14.157], [9.207, 12.749, 5.606], [4.838, 9.268, 2.862], [4.355, 6.816, 12.503], [0.812, 13.974, 1.213], [0.283, 9.829, 4.403], [0.498, 13.217, 3.553], [3.083, 6.692, 0.285], [9.744, 0.322, 13.981], [0.12, 8.154, 12.994], [0.358, 2.112, 9.641], [2.012, 11.242, 3.389], [3.399, 8.747, 11.303], [12.389, 2.466, 10.552], [1.165, 7.811, 10.815], [14.194, 11.056, 6.457], [12.758, 11.936, 3.331], [3.471, 0.499, 8.752], [4.183, 8.476, 5.125], [10.248, 10.361, 13.121]], "Ge": [[3.867, 2.974, 9.662], [7.124, 12.16, 8.807], [9.042, 0.935, 5.559], [11.231, 3.251, 7.44], [5.644, 6.93, 2.084], [1.782, 8.032, 4.988], [8.023, 2.839, 13.507], [6.893, 12.068, 5.148], [7.561, 1.748, 2.921], [1.665, 14.135, 7.223], [6.411, 3.607, 6.971], [5.006, 0.919, 5.025], [7.935, 6.293, 12.613], [12.353, 9.211, 10.423], [13.745, 1.189, 4.881], [5.94, 12.196, 11.678], [8.956, 12.351, 13.938], [13.439, 10.556, 1.449], [13.304, 7.067, 2.981], [11.944, 5.164, 4.891], [6.872, 5.696, 5.499], [11.403, 13.501, 2.083], [14.171, 9.077, 7.918], [2.952, 2.278, 14.074], [7.101, 5.967, 9.174], [4.664, 5.733, 9.784], [0.52, 2.298, 13.462], [3.002, 14.304, 11.063]], "Se": [[12.239, 7.508, 5.062], [6.653, 4.334, 12.307], [8.754, 7.067, 10.529], [1.649, 3.903, 10.35], [2.07, 11.752, 6.97], [3.109, 0.368, 1.189], [6.837, 10.42, 10.406], [9.777, 6.078, 14.108], [7.396, 7.3, 7.164], [9.916, 4.481, 5.887], [8.606, 3.978, 2.6], [5.634, 13.432, 3.644], [9.399, 12.164, 1.939], [12.34, 8.457, 1.323], [11.9, 8.377, 8.266], [7.935, 3.743, 8.76], [1.244, 6.525, 3.193], [6.735, 13.985, 10.331], [0.872, 6.04, 13.914], [12.298, 7.531, 12.13], [5.509, 11.96, 7.085], [6.355, 1.188, 6.983], [9.319, 12.079, 7.888], [4.187, 4.434, 7.519], [10.435, 1.079, 7.7], [6.593, 11.971, 13.952], [12.274, 4.946, 2.55], [10.522, 10.746, 10.778], [4.365, 8.114, 9.224], [9.345, 1.537, 11.976], [11.557, 4.432, 9.468], [4.301, 1.616, 12.215], [5.475, 2.808, 3.72], [1.446, 10.438, 1.161], [13.646, 0.057, 7.105], [3.546, 12.127, 11.843]], "Te": [[0.411, 0.206, 11.728], [6.544, 1.22, 0.479], [13.606, 3.65, 6.27], [11.182, 1.196, 3.727], [12.997, 3.894, 12.649], [2.467, 1.279, 5.225], [3.96, 4.321, 1.022], [1.215, 6.983, 7.276], [12.603, 11.534, 13.458], [6.352, 8.149, 13.614], [4.42, 5.936, 4.508], [7.228, 9.867, 3.67], [8.143, 6.804, 3.35], [13.994, 1.949, 1.519]]}}, "structure_relaxed_by_dft": {"cubic_cell_side_angstrom": 14.462, "positions_angstrom": {"As": [[9.907, 3.599, 0.508], [0.378, 10.08, 10.166], [12.209, 14.137, 14.247], [9.072, 13.045, 5.625], [5.093, 9.38, 2.946], [4.47, 6.88, 12.664], [0.814, 14.022, 1.215], [0.314, 9.863, 4.432], [0.516, 13.292, 3.572], [3.123, 6.723, 0.288], [9.817, 0.265, 13.995], [0.232, 8.116, 13.085], [0.409, 2.153, 9.634], [2.031, 11.286, 3.394], [3.521, 8.862, 11.502], [12.524, 2.472, 10.617], [1.308, 7.905, 10.896], [14.35, 11.136, 6.465], [12.881, 12.008, 3.299], [3.416, 0.576, 8.821], [4.228, 8.516, 5.114], [10.325, 10.36, 13.177]], "Ge": [[3.908, 3.051, 9.68], [7.131, 12.442, 8.906], [8.926, 1.137, 5.649], [11.147, 3.282, 7.554], [5.864, 6.967, 2.183], [1.826, 8.048, 4.961], [8.117, 2.766, 13.503], [6.776, 12.257, 5.236], [7.673, 1.469, 2.833], [1.655, 14.269, 7.254], [6.447, 3.705, 6.951], [4.978, 1.017, 5.018], [8.085, 6.255, 12.736], [12.523, 9.231, 10.482], [13.732, 1.111, 4.909], [5.964, 12.359, 11.806], [9.024, 12.371, 14.022], [13.553, 10.54, 1.458], [13.356, 7.067, 3.007], [11.944, 5.199, 4.961], [6.933, 5.822, 5.559], [11.456, 13.542, 2.088], [14.332, 9.144, 7.932], [2.892, 2.349, 14.187], [7.148, 6.0, 9.277], [4.698, 5.837, 9.877], [0.479, 2.315, 13.544], [3.035, 0.014, 11.149]], "Se": [[12.35, 7.536, 5.104], [6.761, 4.333, 12.359], [8.816, 7.087, 10.628], [1.667, 3.993, 10.298], [2.119, 11.877, 6.968], [3.082, 0.395, 1.167], [6.965, 10.667, 10.496], [9.96, 5.884, 14.151], [7.349, 7.387, 7.3], [9.928, 4.715, 6.088], [8.67, 3.712, 2.505], [5.384, 13.502, 3.751], [9.453, 12.196, 1.936], [12.429, 8.449, 1.312], [12.035, 8.504, 8.287], [7.956, 3.788, 8.786], [1.203, 6.553, 3.153], [6.652, 14.221, 10.497], [1.091, 5.912, 13.707], [12.495, 7.558, 12.189], [5.459, 12.312, 7.24], [6.329, 1.268, 7.024], [9.266, 12.293, 7.89], [4.229, 4.575, 7.584], [10.384, 1.106, 7.78], [6.658, 12.026, 14.062], [12.244, 4.981, 2.605], [10.617, 10.684, 10.821], [4.513, 8.253, 9.411], [9.478, 1.437, 11.965], [11.618, 4.44, 9.57], [4.239, 1.752, 12.302], [5.66, 2.799, 3.661], [1.473, 10.449, 1.183], [13.712, 0.037, 7.183], [3.565, 12.301, 12.003]], "Te": [[0.428, 0.276, 11.773], [6.591, 1.193, 0.361], [13.513, 3.558, 6.306], [11.176, 1.13, 3.734], [13.121, 3.955, 12.676], [2.447, 1.436, 5.3], [4.015, 4.35, 1.025], [1.276, 7.057, 7.295], [12.652, 11.528, 13.566], [6.54, 8.167, 13.724], [4.481, 5.967, 4.555], [7.306, 9.92, 4.22], [8.235, 6.824, 3.539], [13.976, 1.839, 1.456]]}}, "run_times": ["melt and quench on a learned NEP in LAMMPS, and an anneal on PET-MAD-S 1.6, 6 runs (100 atoms): 1,270 to 1,342 s each on 4 vCPUs (AMD EPYC).", "r²SCAN+rVV10 relaxation in VASP, 6 runs (100 atoms): 810 to 2,263 s each on 16 vCPUs (AMD EPYC).", "r²SCAN response to a field in VASP, 4 runs (100 atoms): 1,163 to 3,202 s each on 16 vCPUs (AMD EPYC, Intel Xeon).", "r²SCAN+rVV10 force constants in VASP, 4 runs (100 atoms): 345 to 596 s each on 16 vCPUs (AMD EPYC, Intel Xeon).", "r²SCAN+rVV10 elastic constants in VASP, 6 runs (100 atoms): 570 to 1,208 s each on 16 vCPUs (AMD EPYC, Intel Xeon).", "HSE06 levels in VASP, 4 runs (100 atoms): 170 to 384 s each on 16 vCPUs (AMD EPYC, Intel Xeon).", "r²SCAN optical spectrum in VASP, 4 runs (100 atoms): 355 to 652 s each on 16 vCPUs (AMD EPYC, Intel Xeon)."]}